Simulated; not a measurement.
{"formula": "Ca5PbBr12", "space_group": "C2/m", "property": "effective masses", "method": {"name": "r²SCAN+rVV10 without spin–orbit coupling or phonons, as the bare bands' conductivity masses, averaged over each edge's carriers at 300 K", "program": "The DFT code and BoltzTraP2 26.3.1"}, "notes": ["The layers lie in the ab plane.", "A carrier's mass is the harmonic mean over directions.", "The distance to the next band is the least at one k-point, among the states within 0.1 eV of the edge.", "Spin–orbit coupling on its heavy atoms can change the masses markedly.", "The calculated cell is nearly 3 copies of a smaller one. That folds the bands, so the next band can be the same one, brought from another wavevector.", "The remaining notes are on the crystal's structure and ground state.", "Without spin–orbit coupling, the gap in r²SCAN+rVV10 of a halide of Tl or Pb is typically about 10% too narrow.", "With spin–orbit coupling a gap in r²SCAN+rVV10 is usually too narrow, so it needn't be nearer the real one than the gap without."], "caution": "Some of these results are doubtful; see the notes after them.", "values": {"electron_mass_mₑ": 1.5, "electron_masses_by_direction_mₑ": {"along a": 1.1, "along b": 1.1, "normal to the ab plane": 8.7}, "electron_mass_within_layers_mₑ": 1.1, "electron_density_of_states_mass_mₑ": 1.6, "effective_density_of_conduction_states_at_300_K_per_cm3": 5e+19, "distance_to_the_next_conduction_band_eV": 0.56, "hole_mass_mₑ": 3.6, "hole_masses_by_direction_mₑ": {"at 19° from a": 2.9, "along b": 3.2, "at 19° from the normal to the ab plane": 5.7}, "hole_mass_within_layers_mₑ": 3.1, "hole_density_of_states_mass_mₑ": 3.9, "effective_density_of_valence_states_at_300_K_per_cm3": 1.9e+20, "distance_to_the_next_valence_band_eV": 0.26}, "structure": {"cell": {"a": 7.379, "b": 12.781, "c": 12.716, "beta": 101.16}, "sites": [["Ca", "2a", 0, 0, 0], ["Ca", "4g", 0, 0.3336, 0], ["Ca", "4h", 0, 0.1667, 0.5], ["Pb", "2d", 0, 0.5, 0.5], ["Br", "4i", 0.1952, 0, 0.6283], ["Br", "4i", 0.3749, 0, 0.1244], ["Br", "8j", 0.1257, 0.1666, 0.877], ["Br", "8j", 0.2166, 0.3262, 0.6283]], "relaxed_in": "r²SCAN+rVV10", "starting_structure": "a calculated one from the Alexandria database"}, "ground_state": {"method": "r²SCAN+rVV10", "program": "dft", "energy_above_hull_meV_per_atom": 7, "magnetic_order": "none"}, "notes_on_the_results": {"on_the_method": {"known_error": "We have no test on bands as narrow as its holes', whose masses depend strongly on the functional, and whose real carriers often hop as small polarons."}}, "run_times": {"this_property": ["r²SCAN+rVV10 single point with band energies, 5 runs (18 atoms, 18 k-points): from 18 s (bands at 32 k-points) to 51 s (bands at 320 k-points) on 16 vCPUs (Intel Xeon), summing to 3.1 min.", "BoltzTraP2, band interpolation and Boltzmann transport (18 atoms, 5 bands, 323 irreducible k-points): 5 s on 4 vCPUs (AMD EPYC).", "Together these used 50 vCPU-minutes."]}}